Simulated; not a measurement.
{"formula": "FeZn4", "space_group": "I4/m", "property": "electric field gradients and quadrupole couplings", "method": {"name": "r²SCAN", "program": "dft", "known_error": "In our tests on 74 crystals, none a known magnet or with a U, 83 quadrupole couplings lay typically 10% from the measured ones, but small ones can be far off, and in four salts with nearly degenerate d orbitals Fe's Mössbauer splittings were mostly 1.6 to 3 times too large."}, "notes": ["The gradients are for atoms at rest. Vzz is the tensor's principal value of largest size. A coupling is the size of eQVzz/h, for the isotope's tabulated quadrupole moment Q (Stone, IAEA, INDC(NDS)-0833, 2021).", "The gradients are those of the magnetic state, whose order, uneven filling of the orbitals or slight distortion can give a site a gradient or an asymmetry that the structure's symmetry forbids. Where it makes a site's atoms differ, the largest is given. An NQR line leaves out the hyperfine field of that order, which would split it.", "The remaining notes are on the crystal's structure and ground state.", "r²SCAN puts the magnetic metals Cr, Fe and Co too low in energy beside many of their compounds, so one that has been made can seem unstable, most of all where that element is among its competing phases.", "r²SCAN can give a metal moments that are too large, or that the real one lacks, and can choose the wrong order."], "caution": "Some of these results are doubtful; see the notes after them.", "structure": {"cell": {"a": 5.952, "c": 3.782}, "sites": [["Fe", "2a", 0, 0, 0], ["Zn", "8h", 0.2059, 0.4007, 0]], "relaxed_in": "r²SCAN", "starting_structure": "a calculated one from the Alexandria database"}, "values": {"sites": {"Fe": {"Vzz_1e21_V_per_m2": -1.77, "asymmetry": 0.0}, "Zn": {"Vzz_1e21_V_per_m2": 2.88, "asymmetry": 0.79, "Vzz_axis": "at right angles to c", "isotope": "67Zn", "quadrupole_coupling_size_MHz": 8.49, "highest_NQR_line_MHz": 2.33}}}, "ground_state": {"method": "r²SCAN", "program": "dft", "energy_above_hull_meV_per_atom": 52, "magnetic_order": "antiferromagnetic"}, "notes_on_the_results": {"notes": ["At Fe, a coarser mesh of k-points may change the gradient by up to a quarter, or by 0.04 × 10²¹ V/m² where it is small."]}, "run_times": {"this_property": ["r²SCAN single point with electric field gradients, 2 runs (10 atoms, spin-polarised): 74 s (1,408 k-points) and 2.6 min (2,940 k-points) on 16 vCPUs (Intel Xeon)."]}}